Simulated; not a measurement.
{"formula": "C21H18O7", "space_group": "P1", "property": "relaxed structure and formation energy", "method": {"name": "r²SCAN+rVV10", "program": "dft", "known_error": "On molecular and organic crystals with hydrogen in our tests, none with a Hubbard U, it put 14 formation energies 0.1 eV per atom below their measured enthalpies, and made volumes 5% too small, on average. Its competing phases and elements may have used any of our builds. Put on one zero, their energies agreed within 0.13 meV per atom in nine of ten, but about one magnetic run in fifty ended in another state."}, "notes": ["The hull is built from a list of measured and predicted phases of these elements, in the same method. Most of those were relaxed by a learned potential and then loosely by DFT, which in a few left the potential's cell as it was.", "The formation energy leaves out zero-point energy, which matters with so much hydrogen.", "The cohesive energy is relative to free atoms, and not to free molecules.", "An organic compound can lie far above the hull and still keep, since its bonds change only over high barriers.", "The groups are judged by their atoms' distances, and leave out bonds to metals.", "A label such as C1 counts that element's sites, in the structure's order.", "The formation energy is relative to graphite, H₂ molecules and O₂ molecules.", "Our list of phases has no other structure of this formula, so none was compared."], "caution": "Some of these results are doubtful; see the notes after them.", "values": {"formation_energy_eV_per_atom": -0.264, "energy_above_hull_meV_per_atom": 251, "cohesive_energy_eV_per_atom": 5.13, "band_gap_eV": 1.9, "gap_is_direct": false, "least_direct_gap_eV": 1.92, "density_g_per_cm3": 1.53, "volume_Å3_per_atom": 9.01, "magnetic_order": "none", "covalent_groups_of_non_metals_per_formula_unit": {"C21H18O7": 1}, "dimensions_of_bonding": 0, "is_polar": true, "nearest_neighbours_Å": {"H–O": 1.07, "C–H": 1.08, "C–O": 1.21, "C–C": 1.36}, "neighbours": {"C1, C3, C5, C8, C10, C11, C12 and C13": "1 H at 1.08 to 1.09 Å and 2 C at 1.36 to 1.45 Å (C–C–C 119 to 127°)", "C2, C14 and C20": "3 H at 1.09 Å and 1 O at 1.42 to 1.43 Å", "C4, C7, C9, C15, C17 and C21": "1 O at 1.27 to 1.36 Å and 2 C at 1.39 to 1.46 Å", "C6, C16 and C19": "3 C at 1.40 to 1.46 Å", "C18": "2 O at 1.21 and 1.38 Å and 1 C at 1.44 Å", "H1, H2, H3, H4, H5, H6, H7, H8, H9, H10, H11, H12, H13, H14, H16, H17 and H18": "1 C at 1.08 to 1.09 Å", "H15": "2 O at 1.07 and 1.37 Å (156° apart)", "O1, O2, O3 and O4": "2 C at 1.35 to 1.43 Å (116 to 123° apart)", "O5": "1 H at 1.07 Å and 1 C at 1.30 Å", "O6": "1 C at 1.21 Å", "O7": "1 C at 1.27 Å and 1 H at 1.37 Å"}, "lowest_mixture_of_other_formulas": [{"formula": "H2O", "space_group": "R-3", "share_of_atoms": 0.457, "formation_energy_eV_per_atom": -1.067, "structure_is_from": "the Materials Project"}, {"formula": "C", "share_of_atoms": 0.435}, {"formula": "CH4", "space_group": "I-43m", "share_of_atoms": 0.109, "formation_energy_eV_per_atom": -0.258, "structure_is_from": "the Materials Project"}], "energy_above_that_mixture_meV_per_atom": 251}, "measured": ["The calculation began from the structure of COD 2222336 (Mechi et al., Acta Crystallographica E, 2009, doi:10.1107/S1600536809022569).", "Measured: volume 10.02 Å³/atom (293 K, diffraction)."], "structure": {"cell": {"a": 3.753, "b": 8.085, "c": 14.442, "alpha": 72.1, "beta": 85.26, "gamma": 84.18}, "sites": [["C", "1a", 0, 0, 0], ["C", "1a", 0.0504, 0.2601, 0.4508], ["C", "1a", 0.0446, 0.9755, 0.2118], ["C", "1a", 0.066, 0.9811, 0.3061], ["C", "1a", 0.1088, 0.1259, 0.0326], ["C", "1a", 0.1384, 0.1188, 0.1327], ["C", "1a", 0.1858, 0.1278, 0.3239], ["C", "1a", 0.2562, 0.265, 0.1499], ["C", "1a", 0.2799, 0.27, 0.2446], ["C", "1a", 0.3698, 0.5703, 0.6574], ["C", "1a", 0.3957, 0.7394, 0.5942], ["C", "1a", 0.472, 0.5254, 0.7525], ["C", "1a", 0.5249, 0.8644, 0.6267], ["C", "1a", 0.507, 0.5475, 0.1858], ["C", "1a", 0.6027, 0.6521, 0.7843], ["C", "1a", 0.6289, 0.8224, 0.7227], ["C", "1a", 0.7602, 0.9463, 0.7618], ["C", "1a", 0.8492, 0.7151, 0.9171], ["C", "1a", 0.8516, 0.8962, 0.8596], ["C", "1a", 0.8482, 0.7019, 0.3757], ["C", "1a", 0.964, 0.0295, 0.8972], ["H", "1a", 0.0451, 0.6367, 0.3356], ["H", "1a", -0.0404, 0.2028, 0.5266], ["H", "1a", 0.1769, 0.2471, 0.9785], ["H", "1a", 0.2651, 0.4718, 0.6326], ["H", "1a", 0.3075, 0.7755, 0.5207], ["H", "1a", 0.3257, 0.3744, 0.0881], ["H", "1a", 0.2881, 0.6084, 0.1382], ["H", "1a", 0.4503, 0.3954, 0.8023], ["H", "1a", 0.5458, 0.9956, 0.5785], ["H", "1a", 0.5979, 0.6416, 0.2167], ["H", "1a", 0.5979, 0.7356, 0.3381], ["H", "1a", 0.7258, 0.5019, 0.1432], ["H", "1a", 0.8232, 0.3231, 0.4069], ["H", "1a", 0.798, 0.6155, 0.4491], ["H", "1a", 0.8988, 0.1661, 0.7514], ["H", "1a", 0.9325, 0.8751, 0.0487], ["H", "1a", 1.2421, 0.3557, 0.4458], ["H", "1a", 0.9441, 0.8644, 0.1989], ["O", "1a", -0.0229, 0.8523, 0.3879], ["O", "1a", 0.2178, 0.119, 0.418], ["O", "1a", 0.3917, 0.4072, 0.2669], ["O", "1a", 0.7086, 0.6022, 0.8773], ["O", "1a", 0.7899, 0.105, 0.705], ["O", "1a", 0.9669, 0.6481, 0.9971], ["O", "1a", 1.0145, 0.1782, 0.8367]], "relaxed_in": "r²SCAN+rVV10", "before_relaxation": {"source": "a measured one from the Crystallography Open Database", "space_group": "P1", "cell": {"a": 4.137, "b": 8.125, "c": 14.41, "alpha": 74.55, "beta": 85.17, "gamma": 81.2}, "sites": [["C", "1a", 0, 0, 0], ["C", "1a", 0.0016, 0.2343, 0.457], ["C", "1a", 0.0543, 0.9885, 0.2095], ["C", "1a", 0.0873, 0.996, 0.3036], ["C", "1a", 0.0969, 0.1234, 0.0313], ["C", "1a", 0.1396, 0.1219, 0.1319], ["C", "1a", 0.2064, 0.1369, 0.3205], ["C", "1a", 0.2571, 0.2634, 0.1491], ["C", "1a", 0.2905, 0.272, 0.2427], ["C", "1a", 0.3412, 0.566, 0.6675], ["C", "1a", 0.3644, 0.7265, 0.6047], ["C", "1a", 0.4471, 0.5258, 0.7611], ["C", "1a", 0.4933, 0.8502, 0.6344], ["C", "1a", 0.5028, 0.5404, 0.1878], ["C", "1a", 0.5781, 0.6502, 0.7905], ["C", "1a", 0.6013, 0.8128, 0.7283], ["C", "1a", 0.7398, 0.9344, 0.765], ["C", "1a", 0.8276, 0.7147, 0.9201], ["C", "1a", 0.8366, 0.8914, 0.861], ["C", "1a", 0.8809, 0.73, 0.3736], ["C", "1a", 0.9483, 0.0201, 0.8979], ["H", "1a", 0.0332, 0.6703, 0.3356], ["H", "1a", 0.0572, 0.2291, 0.5212], ["H", "1a", 0.1429, 0.2216, 0.9845], ["H", "1a", 0.2535, 0.4838, 0.6468], ["H", "1a", 0.2928, 0.751, 0.5424], ["H", "1a", 0.3132, 0.3522, 0.0974], ["H", "1a", 0.3236, 0.592, 0.1468], ["H", "1a", 0.4305, 0.4181, 0.803], ["H", "1a", 0.5085, 0.9578, 0.5922], ["H", "1a", 0.5749, 0.6264, 0.2127], ["H", "1a", 0.6787, 0.7691, 0.3414], ["H", "1a", 0.6801, 0.4924, 0.1514], ["H", "1a", 0.8022, 0.186, 0.4596], ["H", "1a", 0.8414, 0.6534, 0.4355], ["H", "1a", 0.9008, 0.1546, 0.7576], ["H", "1a", 0.9636, 0.8973, 0.0443], ["H", "1a", 0.9723, 0.3521, 0.4198], ["H", "1a", 0.9755, 0.8946, 0.1983], ["O", "1a", 0.0129, 0.8734, 0.3856], ["O", "1a", 0.2547, 0.14, 0.4138], ["O", "1a", 0.3982, 0.4067, 0.2661], ["O", "1a", 0.6882, 0.604, 0.8831], ["O", "1a", 0.764, 0.0877, 0.708], ["O", "1a", 0.9375, 0.6531, 0.999], ["O", "1a", 0.9914, 0.1657, 0.8385]]}}, "notes_on_the_results": {"notes": ["DFT reaches this structure both by itself and after a learned potential has taken the relaxation's first steps. No distortion of lower symmetry was looked for, except any that an order of spins or orbitals brings, so the crystal may be unstable against one.", "Its volume ends 10% smaller and its cell's a ends 9% shorter than in the measured structure from which it began. The calculation leaves out thermal and zero-point expansion.", "The strongest bonds, judged by their lengths, form separate C₂₁H₁₈O₇ groups, and the shortest contact between those is H–H at 2.11 Å. Between atoms other than H it is C–O at 3.04 Å.", "No moments survive from a start with parallel spins.", "The band gap is indirect, from the zone-boundary point k = (0, 0.5, 0) to the zone-boundary point k = (0, 0, 0.5). The least direct gap lies at the zone-boundary point k = (0, 0, 0.5). Here k is in the reciprocal axes of the conventional cell.", "In our tests on crystals of molecules, so narrow a gap in r²SCAN+rVV10 was typically 25 to 40% narrower than HSE06's, which may itself be too narrow."]}, "run_times": {"relaxation_and_ground_state": ["The learned potential PET-MAD, first guess at the structure, which DFT may not use (46 atoms): 67 s on 4 vCPUs (AMD EPYC).", "r²SCAN+rVV10 single point, 2 runs (46 atoms, spin-polarised): 18 s (24 k-points) and 25 s (30 k-points) on 16 vCPUs (AMD EPYC).", "r²SCAN+rVV10 relaxation, 5 runs (46 atoms): from 10 s (30 k-points, 2 steps) to 59 s (30 k-points, 17 steps) on 16 vCPUs (AMD EPYC), summing to 2.2 min.", "r²SCAN+rVV10 single point with band energies, 2 runs (46 atoms, 30 k-points): 20 s (bands at 45 k-points) and 35 s (bands at 139 k-points) on 16 vCPUs (AMD EPYC).", "Together these used 66 vCPU-minutes."]}}